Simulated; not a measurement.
{"formula": "ZnVO3F", "space_group": "P2_1/m", "property": "Seebeck coefficient against doping and temperature", "of": {"carriers": "electrons"}, "method": {"name": "Boltzmann equation at a constant relaxation time, on r²SCAN's bands with spin–orbit coupling", "program": "The DFT code and BoltzTraP2 26.3.1", "known_error": "In our only tests with gaps over 1 eV in r²SCAN, on three oxides and TiCoSb, whose gaps reach 2.2 eV, it fell short of all 14 measured coefficients, typically by a third."}, "notes": ["BoltzTraP2 interpolated the bands from 427 k-points that symmetry leaves distinct, and misses further points near the edges by about 1 meV.", "Each mass is that of one parabolic band with as many electrons and the same conductivity or Seebeck coefficient.", "The values without an axis are for grains of all orientations side by side. In so low a symmetry the axes are the conductivity's principal ones, which are found anew at each doping and temperature.", "While one sign of carrier conducts, the coefficient depends on how the relaxation time changes with energy, and not on its length. The second set of values has scattering in proportion to the density of states, which in doped crystals missed measurements by more, nearly always falling short, and sometimes had the wrong sign.", "Doping only moves the Fermi level in the static crystal's bands, which is crude at 10²¹ per cm³. Phonon drag and polarons are left out, and whether the crystal can be so doped or so heated isn't calculated.", "The remaining notes are on the crystal's structure and ground state.", "In our tests on thirteen oxides of pentavalent V, the gap in r²SCAN was from 13% narrower than the measured one to 30% wider, and more often wider."], "caution": "Some of these results are doubtful; see the notes after them.", "structure": {"cell": {"a": 6.295, "b": 3.408, "c": 6.534, "beta": 111.3}, "sites": [["Zn", "2e", 0.1566, 0.25, 0.2056], ["V", "2e", 0.3214, 0.25, 0.7804], ["O", "2e", 0.0958, 0.25, 0.8798], ["O", "2e", 0.1893, 0.25, 0.5165], ["O", "2e", 0.5835, 0.25, 0.147], ["F", "2e", 0.6437, 0.25, 0.7385]], "relaxed_in": "r²SCAN", "starting_structure": "a calculated one from the Open Quantum Materials Database"}, "values": {"net_doping_per_cm3": [1e+18, 1e+19, 1e+20, 1e+21], "seebeck_coefficient_microvolt_per_K": {"300 K": [-707, -509, -314, -145], "600 K": [-818, -620, -423, -234], "900 K": [-863, -665, -467, -271]}, "seebeck_coefficient_with_scattering_by_density_of_states_microvolt_per_K": {"300 K": [-634, -436, -242, -80], "600 K": [-745, -546, -350, -166], "900 K": [-810, -612, -414, -224]}, "seebeck_coefficient_by_axis_microvolt_per_K": {"best conducting": {"300 K": [-735, -537, -342, -171], "600 K": [-838, -640, -442, -249], "900 K": [-874, -676, -478, -280]}, "second": {"300 K": [-667, -469, -272, -93], "600 K": [-776, -577, -380, -198], "900 K": [-833, -634, -437, -244]}, "third": {"300 K": [-692, -494, -298, -115], "600 K": [-783, -584, -387, -195], "900 K": [-833, -635, -437, -242]}}, "conductivity_over_relaxation_time_1e18_per_ohm_m_s": {"300 K": [0.0052, 0.052, 0.51, 4.3], "600 K": [0.0039, 0.039, 0.38, 3.6], "900 K": [0.0032, 0.032, 0.31, 3.0]}, "conductivity_over_relaxation_time_by_axis_1e18_per_ohm_m_s": {"best conducting": {"300 K": [0.0086, 0.086, 0.86, 8.3], "600 K": [0.0079, 0.079, 0.78, 7.7], "900 K": [0.0069, 0.069, 0.69, 6.8]}, "second": {"300 K": [0.0054, 0.054, 0.51, 3.4], "600 K": [0.0028, 0.028, 0.27, 2.3], "900 K": [0.0019, 0.019, 0.19, 1.8]}, "third": {"300 K": [0.0016, 0.016, 0.15, 1.2], "600 K": [0.00093, 0.0093, 0.092, 0.8], "900 K": [0.00065, 0.0065, 0.064, 0.59]}}, "fermi_level_above_the_conduction_band_bottom_eV": {"300 K": [-0.15, -0.09, -0.03, 0.05], "600 K": [-0.37, -0.25, -0.13, 0.0], "900 K": [-0.61, -0.43, -0.25, -0.06]}, "conductivity_mass_in_electron_masses": {"300 K": [5.4, 5.4, 5.6, 6.5], "600 K": [7.3, 7.3, 7.4, 7.8], "900 K": [8.9, 8.9, 8.9, 9.3]}, "seebeck_mass_in_electron_masses": {"300 K": [5.2, 5.2, 5.3, 5.8], "600 K": [6.2, 6.2, 6.2, 6.4], "900 K": [5.8, 5.8, 5.8, 5.8]}, "highest_power_factor_over_relaxation_time_1e10_W_per_m_K2_s": {"300 K": 9.1, "600 K": 20, "900 K": 22}, "doping_at_that_power_factor_per_cm3": {"300 K": 1e+21, "600 K": 1e+21, "900 K": 1e+21}, "seebeck_coefficient_at_that_power_factor_microvolt_per_K": {"300 K": -145, "600 K": -234, "900 K": -271}, "gap_of_these_bands_eV": 2.79}, "ground_state": {"method": "r²SCAN", "program": "dft", "energy_above_hull_meV_per_atom": 16, "magnetic_order": "none"}, "notes_on_the_results": {"notes": ["The electrons are so heavy that they may hop rather than move in bands, which the calculation assumes.", "The bands have a gap of 2.79 eV, against a gap of 2.79 eV without spin–orbit coupling.", "Within 0.3 eV of their bottom, the conduction bands have minima at the zone-boundary point k = (0.5, 0, −0.5) (one valley), at the zone-boundary point k = (0.5, 0, 0) (one valley, 0.15 eV higher), at the zone-boundary point k = (0.5, 0.5, 0) (one valley, 0.28 eV higher) and at a point near k = (0.5, 0.34, −0.5) (2 valleys, 0.29 eV higher). Here k is in the reciprocal axes of the conventional cell. Valleys with a barrier of under 15 meV between them count as one.", "The highest power factor is sought among the dopings of 10¹⁷ to 10²¹ per cm³ that give the coefficient the carriers' own sign, and leave the Fermi level within 0.5 eV of the gap. At 300, 600 and 900 K it is still rising at one of those limits.", "The remaining notes are on the crystal's structure and ground state.", "The crystal's relaxation began in space group P-1 with 12 atoms in the primitive cell, and ended within 0.03 Å of the higher symmetry of space group P2_1/m."]}, "run_times": {"this_property": ["r²SCAN+SOC single point with band energies, 2 runs (12 atoms, 80 k-points): 25 s (bands at 316 k-points) and 29 s (bands at 151 k-points) on 16 vCPUs.", "BoltzTraP2, band interpolation and Boltzmann transport (12 atoms, 13 bands, 427 irreducible k-points): 7 s on 4 vCPUs (Intel Xeon).", "BoltzTraP2, band interpolation and search for valleys (12 atoms, 13 bands, 427 irreducible k-points): 3 s on 4 vCPUs (Intel Xeon).", "Together these used 15 vCPU-minutes."]}}